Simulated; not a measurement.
{"formula": "TiVCoAl", "space_group": "F-43m", "property": "magnetic ordering temperature, exchange couplings and magnons", "method": {"name": "r²SCAN linear response, with a classical Monte Carlo", "program": "The DFT code and UppASD 6.0.2"}, "notes": ["The spins are turned slightly, with all the electrons free to relax, and the energy is mapped on E = −Σ J e·e over pairs of unit vectors, so a positive J favours parallel spins.", "The Curie–Weiss temperature is much rougher than an ordering temperature, and can have the wrong sign where couplings compete.", "A coupling's neighbours are the number of such pairs that an atom of its first site has, on average.", "The remaining notes are on the crystal's structure and ground state.", "r²SCAN puts the magnetic metals Cr, Fe and Co too low in energy beside many of their compounds, so one that has been made can seem unstable, most of all where that element is among its competing phases.", "In an intermetallic compound, boride, carbide or silicide of a transition metal, the gap in r²SCAN can be too wide as well as too narrow.", "r²SCAN can choose the wrong magnetic order, or give one to a crystal that really has none."], "values": {"curie_temperature_K": 906, "mean_field_temperature_K": 1100, "curie_weiss_temperature_K": 1100, "model_keeps_the_order": true, "magnon_bandwidth_meV": 319, "spin_wave_stiffness_meV_Å2": 686, "exchange_stiffness_pJ_per_m": 15, "mean_spins_with_what_they_induce_μB": {"Ti": 0.5, "V": 2.94}, "chief_couplings": [{"pair": "Ti–V", "distance_Å": 2.6, "neighbours": 4, "J_meV": 18.3}, {"pair": "Ti–V", "distance_Å": 4.98, "neighbours": 12, "J_meV": -0.48}, {"pair": "Ti–V", "distance_Å": 6.55, "neighbours": 12, "J_meV": -0.6}, {"pair": "Ti–Ti", "distance_Å": 4.25, "neighbours": 12, "J_meV": 0.7}, {"pair": "V–V", "distance_Å": 4.25, "neighbours": 12, "J_meV": 20.6}, {"pair": "V–V", "distance_Å": 6.01, "neighbours": 6, "J_meV": -2.0}, {"pair": "V–V", "distance_Å": 7.36, "neighbours": 24, "J_meV": 1.5}]}, "structure": {"cell": {"a": 6.008}, "sites": [["Ti", "4a", 0, 0, 0], ["V", "4c", 0.25, 0.25, 0.25], ["Co", "4d", 0.75, 0.75, 0.75], ["Al", "4b", 0.5, 0.5, 0.5]], "relaxed_in": "r²SCAN", "starting_structure": "a calculated one from the Open Quantum Materials Database"}, "ground_state": {"method": "r²SCAN", "program": "dft", "energy_above_hull_meV_per_atom": 31, "magnetic_order": "ferromagnetic"}, "notes_on_the_results": {"notes": ["In this calculation it is an insulator. The moment on Al (0.15 μB) counts as induced, and not as a spin. Induced moments are by Hirshfeld's partitioning. The spins of Ti are given the atoms' own moments, by Hirshfeld's partitioning, since the DFT code's figure for the moment that turns with each is much smaller, or of the other sign. The magnons depend on that choice, and are rough.", "All of one atom's couplings add up to: Ti +65.7, V +332 meV. The model fades them out between 7 and 14 Å, and each sum is of the faded ones, though the chief couplings are given whole.", "In the model this order is stable against every small turn, so no spiral, canting or other order lies lower.", "The magnons are from linear spin-wave theory without anisotropy. The stiffness is for the crystal's own net moment, which is 0.87 times the sum of the model's spins.", "The response is on a k-mesh of 512 points, with a smearing of 0.05 eV.", "With the same couplings, quantum spins that all had one S would have mean-field and Curie–Weiss temperatures (S + 1)/S times as large as these classical ones. But the model's moments differ in size, and if the real spins do too, no such factor holds."]}, "run_times": {"this_property": ["r²SCAN single point (4 atoms, 7×7×7 k-mesh, spin-polarised, light settings): 5 s on 4 vCPUs (Intel Xeon).", "r²SCAN single point with exchange couplings (4 atoms, 8×8×8 k-mesh, spin-polarised): 2.1 min on 4 vCPUs (Intel Xeon).", "UppASD, classical Heisenberg Monte Carlo temperature scan with the model's ground state and spin waves (2 spins and 416 couplings per cell, supercells of some thousands of spins): 3.8 min on 2 vCPUs (AMD EPYC).", "Together these used 16 vCPU-minutes."]}}